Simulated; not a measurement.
{"formula": "C4N4Te", "space_group": "P2_12_12_1", "property": "Bader charges", "method": {"name": "r²SCAN+rVV10, with Bader's analysis of the density", "program": "our DFT code", "known_error": "In our tests on over 100 crystals, our DFT code's and VASP's mean charges of an element differed by 0.01 e in the median, and by about 0.3 e at most, in perchlorates, where our DFT code's match a calculation with all the electrons."}, "notes": ["Sites are numbered by element in the order of the structure's list, and are given only where an element's atoms differ by 0.05 e or more.", "A Bader charge is not an oxidation state: in a salt it's usually smaller, and in an alloy it also counts how the atoms share the space.", "Our own script averages the atoms' charges, and gives any maximum of the density on a bond between two like atoms of a non-metal or metalloid to those atoms.", "The values leave out spin–orbit coupling."], "caution": "The crystal's structure or ground state is in some doubt; see the notes after the results.", "structure": {"cell": {"a": 5.932, "b": 7.63, "c": 12.539}, "sites": [["C", "4a", -0.0026, 0.089, 0.0847], ["C", "4a", 0.0046, 0.7053, 0.1001], ["C", "4a", 0.171, 0.8109, 0.1511], ["C", "4a", 0.1684, 1.0014, 0.1445], ["N", "4a", 0.1328, 0.1191, 0.4389], ["N", "4a", 0.1465, 0.6521, 0.4642], ["N", "4a", 0.166, 0.2608, 0.7048], ["N", "4a", 0.1719, 0.9141, 0.6931], ["Te", "4a", 0.0422, 0.5781, 0.7316]], "relaxed_in": "r²SCAN+rVV10", "starting_structure": "a measured one from the Crystallography Open Database"}, "values": {"mean_charges_e": {"C": 0.88, "N": -1.24, "Te": 1.42}, "charges_of_unlike_sites_e": {"C1": 0.96, "C2": 0.95, "C3": 0.8, "C4": 0.81, "N1": -1.23, "N2": -1.21, "N3": -1.27, "N4": -1.24}, "mean_basin_volumes_Å3": {"C": 8.8, "N": 19.1, "Te": 29.3}}, "ground_state": {"method": "r²SCAN+rVV10", "program": "our DFT code", "energy_above_hull_meV_per_atom": 544, "magnetic_order": "none"}, "notes_on_the_results": {"notes": ["The remaining notes are on the crystal's structure and ground state.", "Its volume ends 6% smaller than in the measured structure from which it began. The calculation leaves out thermal and zero-point expansion.", "In our tests on crystals of molecules, so narrow a gap in r²SCAN+rVV10 was typically 25 to 40% narrower than HSE06's, which may itself be too narrow."]}, "run_times": {"this_property": ["Our DFT code, r²SCAN+rVV10 single point with Bader charges (36 atoms, 105 k-points): 24 s on 16 vCPUs (AMD EPYC)."]}}